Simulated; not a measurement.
{"formula": "RuIrF6", "space_group": "R-3", "property": "surface energy and band edges", "of": {"face": "(0 0 0 1)", "termination": "half a plane of Ir, with 3 F at 1.12 Å beneath it as cut"}, "method": {"name": "r²SCAN on a slab", "program": "dft", "known_error": "Magnets with a gap are untested, and on ten faces of other crystals ionisation energies were on average 0.8 eV too low in r²SCAN and 0.4 eV off in HSE06, and up to 1.7 and 1.1 too low."}, "notes": ["The slab was started in the crystal's magnetic order, and no other was tried at the face.", "The band edges are the crystal's own, and leave out the face's states in the gap.", "The moments are sizes, for each element's outermost atoms, however deep those lie. Each is within a sphere whose radius is about 0.4 of its atom's shortest bond, so a change in that bond at the face changes the value by that alone.", "The cut leaves half of one plane on each side, and a face that ends in a whole plane can have very different values.", "The cut breaks 14.0 Ir–F (2.01 Å) bonds per nm², for the two new faces together.", "The slab's atoms weren't shaken in DFT, so any distortion that orders the orbitals at the face may have been missed. In our tests with a U on six faces whose ions have a choice of orbitals, shaking lowered two surface energies, by 12 and 23%.", "The slab is bare and stoichiometric. A learned potential (PET-OMat) chose its cut and starting positions, from which r²SCAN relaxed it, with its middle held. A reconstruction may have been missed.", "The values leave out spin–orbit coupling.", "The remaining notes are on the crystal's structure and ground state.", "The magnetic orders were compared without spin–orbit coupling, which is strong on Ru, and can change which is lowest.", "r²SCAN can choose the wrong magnetic order, or give one to a crystal that really has none."], "caution": "Some of these results are doubtful; see the notes after them.", "structure": {"cell": {"a": 4.968, "c": 13.674}, "sites": [["Ru", "3a", 0, 0, 0], ["Ir", "3b", 0, 0, 0.5], ["F", "18f", 0.0036, 0.3388, 0.7511]], "relaxed_in": "r²SCAN", "starting_structure": "a calculated one from the Alexandria database", "slab": {"atoms": 80, "thickness_A": 22.8, "surface_cell": {"a": 4.97, "b": 8.6, "gamma": 90.0}}}, "values": {"surface_energy_J_per_m2": 1.0, "ionisation_energy_eV": 7.17, "electron_affinity_eV": 6.49, "gap_at_face_eV": 0.53, "empty_surface_states_below_conduction_bottom_eV": 0.15, "tensile_surface_stress_averaged_over_directions_N_per_m": 0.1, "outer_atoms_move_out_from_slab_middle_A": {"Ir": -0.8}, "moment_within_spheres_of_topmost_atoms_μB": {"Ru": {"least": 0.37, "greatest": 1.03}}, "their_moment_within_spheres_in_the_crystal_μB": {"Ru": 0.62}}, "ground_state": {"method": "r²SCAN", "program": "dft", "energy_above_hull_meV_per_atom": 20, "magnetic_order": "ferromagnetic", "kind_of_order_is_decided_in_this_method": false}, "notes_on_the_results": {"notes": ["Relaxing forms new Ru–Ir bonds of 2.21 Å.", "It moves F atoms by up to 1.6 Å, so the values are of a face that has rearranged, and may no longer end as it was cut.", "A calculation of the band edges in HSE06 failed, since the slab's spins changed in one of its runs.", "The remaining notes are on the crystal's structure and ground state.", "The magnetic order is undecided, since the lowest states are too close to rank with confidence.", "Without a U, the gap in r²SCAN of a compound with moments on an open d shell can be several times too narrow."]}, "run_times": {"this_property": ["The learned potential PET-OMat, first guess at the structure, which DFT may not use (8 atoms): 14 s on 4 vCPUs (AMD EPYC).", "The learned potential PET-OMat, screening and relaxations of candidate slabs, 3 runs (at most 96 atoms): from 49 s (1 face) to 5.7 min (14 faces) on 16 vCPUs (Intel Xeon), summing to 7.7 min.", "r²SCAN relaxation in a fixed cell, 11 runs (spin-polarised, cell with vacuum): from 49 s (24 atoms, 25 k-points, 6 steps) to 26 min (96 atoms, 24 k-points, 13 steps) on 16 vCPUs (AMD EPYC), summing to 64 min.", "r²SCAN single point, 18 runs (spin-polarised): from 20 s (16 atoms, 192 k-points) to 21 min (96 atoms, 44 k-points, cell with vacuum) on 16 vCPUs (AMD EPYC), summing to 91 min.", "r²SCAN single point (8 atoms, 432 k-points, spin-polarised): 35 s on 4 vCPUs (AMD EPYC).", "r²SCAN single point with band energies, 3 runs (spin-polarised, cell with vacuum): from 3.6 min (80 atoms, 24 k-points, bands at 29 k-points) to 13 min (80 atoms, 66 k-points, bands at 22 k-points) on 16 vCPUs (AMD EPYC), summing to 22 min.", "r²SCAN single point with band energies, 2 runs (8 atoms, bands at 1 k-point, spin-polarised): 7 s (81 k-points) and 9 s (6×6×6 k-mesh) on 4 vCPUs (AMD EPYC).", "HSE06 single point with band energies (8 atoms, 81 k-points, bands at 4 k-points, spin-polarised): 26 s on 16 vCPUs (AMD EPYC).", "HSE06 single point, 3 runs (spin-polarised, cell with vacuum): from 4.1 min (24 atoms, 20 k-points) to 11 min (48 atoms, 12 k-points) on 16 vCPUs (AMD EPYC), summing to 23 min.", "HSE06 single point (64 atoms, 10 k-points, spin-polarised, cell with vacuum): 19 min on 32 vCPUs (AMD EPYC).", "Together these used 65 vCPU-hours.", "These runs were for 4 cuts of its faces together."]}}